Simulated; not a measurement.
{"formula": "CsRb2SrBr5", "space_group": "Immm", "property": "orbital make-up of the electronic states", "method": {"name": "r²SCAN+rVV10, with Löwdin's projections of the states", "program": "our DFT code", "known_error": "In our tests on 61 crystals, our DFT code and VASP agreed within 0.05 eV on a centre and 1 point on a share nine times in ten, but another choice of orbitals often changes a share by 10 to 60% of itself, and typically moves a centre by 0.1 eV, or by 0.3 for an early metal's d and 0.7 for a metal's p."}, "notes": ["Our DFT code projects the states on free atoms' orbitals, made orthogonal by Löwdin's method, and our own script averages over energy, so counts and shares are approximate.", "A shell's centre is the mean energy of the middle 80% of its filled states, over all its element's atoms, and its marks are the means around their 10% and 90% points. Its count includes its share of the bonds, so a formally empty shell has one too.", "Energies are from the valence-band top, and states are counted down to −17 eV. A shell may have gaps between its marks, so its centre is a mean and needn't be a level. Weight in a distant band can pull a mark far out, and the centre too.", "The shares of the highest filled and the lowest empty state are means over any states that are degenerate with them. Those within 0.3 eV can differ, since a flatter band nearby can outweigh that state.", "The empty d shell of Sr is projected on for the shares, and not for the counts.", "The empty d shell of Cs isn't projected on, so the other atoms' shares take in part of that weight.", "The d shell of Sr is wide enough to take in part of the neighbours' states, so its weight in the filled states can be too high.", "These states are calculated without spin–orbit coupling, which would split Br 4p, Cs 5p and Rb 4p.", "The remaining notes are on the crystal's structure and ground state.", "The gap of a halide in r²SCAN+rVV10 is typically 25 to 35% too narrow, by our tests."], "caution": "Some of these results are doubtful; see the notes after them.", "values": {"filled_shells": {"Cs 5p": {"electrons_per_atom": 6.0, "centre_eV": -7.12, "lower_mark_eV": -7.2, "upper_mark_eV": -7.1}, "Rb 4p": {"electrons_per_atom": 6.0, "centre_eV": -9.29, "lower_mark_eV": -9.3, "upper_mark_eV": -9.2}, "Br 4p": {"electrons_per_atom": 5.8, "centre_eV": -0.95, "lower_mark_eV": -1.9, "upper_mark_eV": -0.3}}, "shares_within_0.3_eV_of_the_valence_band_top_percent": {"Br 4p": 98, "Sr 4d": 1, "the rest": 1}, "shares_within_0.3_eV_of_the_conduction_band_bottom_percent": {"Br 4p": 2, "Sr 4d": 1, "the rest": 97}, "shares_of_the_highest_filled_state_percent": {"Br 4p": 99, "the rest": 1}, "shares_of_the_lowest_empty_state_percent": {"Sr 4d": 1, "the rest": 99}}, "structure": {"cell": {"a": 5.723, "b": 8.068, "c": 16.555}, "sites": [["Cs", "2a", 0, 0, 0], ["Rb", "4j", 0.5, 0, 0.295], ["Sr", "2c", 0.5, 0.5, 0], ["Br", "2d", 0.5, 0, 0.5], ["Br", "8l", 0, 0.2531, 0.3673]], "relaxed_in": "r²SCAN+rVV10", "starting_structure": "a calculated one from the Alexandria database"}, "ground_state": {"method": "r²SCAN+rVV10", "program": "our DFT code", "energy_above_hull_meV_per_atom": 60, "magnetic_order": "none"}, "notes_on_the_results": {"notes": ["The highest energy at which Cs 5p holds most of the states is −7.04 eV, and the next band begins 4.35 eV above that. The highest energy at which Rb 4p holds most of the states is −9.19 eV, and the next band begins 2.00 eV above that.", "The rest of the states lies in shells that aren't named, such as most elements' outer s, or in no orbital, as between the atoms. At the conduction-band bottom it is so large that the named shells are a poor description. Most metals' empty p shells aren't projected on, so their neighbours' counts and shares take in part of that weight."]}, "run_times": {"this_property": ["Our DFT code, r²SCAN+rVV10 single point with density of states, 2 runs (9 atoms, 5×5×5 k-mesh, 10×10×10 k-mesh for the density of states): 15 to 44 s each on 16 vCPUs.", "Of these, the runs added for the analysis of the shells (methods run: r²SCAN+rVV10) used 12 vCPU-minutes.", "Of these, the runs added for the analysis of the band edges (methods run: r²SCAN+rVV10) used 4.0 vCPU-minutes.", "A calculation may also rest on runs that weren't added for it."]}}